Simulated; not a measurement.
{"step": "TiI* → Ti* + I*", "face": "C54-TiSi₂(131)", "about": "Part of a network of reactions for the thermal atomic layer deposition of TiSi2 on itself. The slab was cut from the crystal at rev-vdW-DF2's lattice (a = 4.805, b = 8.267, c = 8.541 Å), and is 7.5 Å thick, with its lowest 50% of atoms held and Si and Ti outermost. In rev-vdW-DF2 its surface energy is 10% above that of the lowest face that was tried, (111), at chemical potentials midway between those of the film's equilibria with its two neighbouring solids. In rev-vdW-DF2's tests of this slab with Cl, CO and an adatom, a finer k-mesh than the energies' moved an energy of adsorption by up to 0.01 eV (0.8%), a wider cell (where the site was the same) by 0.008 eV (0.5%), and more held layers by 0.01 eV (0.7%), where the percentages are of those energies' mean size. By rev-vdW-DF2's static energies this ending would take up more Si even at the film's Si-poor limit, so a lone fragment here binds to a face that would probably be partly covered. The film is taken to be this form of the crystal, though it may grow in another, or be amorphous.", "method": "Plane-wave PAW DFT in our DFT code. rev-vdW-DF2 made the structures and vibrations, from starts that learned potentials proposed, and r²SCAN+rVV10, optB88-vdW and RPBE are single points on those structures. optB88-vdW is close kin to rev-vdW-DF2, so their agreement shows little, and RPBE has no dispersion, so it binds large fragments too weakly. A star marks what is adsorbed. Each fragment is alone in its cell on a clean face, where a film that grows is crowded and rough. Energies are electronic, with no zero-point energy unless they say so. The slab is Ti24Si48, with its lowest 36 atoms held, in a cell of 1.11 nm² by 22.5 Å, with a dipole correction. Its k-mesh is 2×2 shifted for structures and 3×3 shifted for energies, which are extrapolated from a Gaussian smearing of 0.2 eV. Each energy had a search for lower electronic states. rev-vdW-DF2's also tested for a magnet, and the other methods have spin only where it found one. Wavenumbers are with the slab held still, so by the reduced mass the stretch of a bond to one of its atoms is too low, by up to about half where that atom is much the lighter. Reactants and products are each at their lowest found, and apart, from runs that aren't among those timed here. Atoms count as bonded within 1.22 times the sum of their covalent radii plus 0.1 Å, and hollows of different stacking aren't told apart.", "search": "The learned potential PET-MAD began 18 scans and 40 guesses with the bonds half made, and refined the lowest, which it also tried at 24 other places. Another learned potential climbed from 32 copies of the lowest tops. DFT tried 4 of the lowest paths, and a lower one may exist. Moves between sites and conformers are taken to be faster than the step. One calculator jumped between all these structures, which is the likely cause of any warning on its trajectory's energy.", "known_errors": ["Against 15 barriers of small molecules on Ru, Rh, Ir and NiAl, derived from measurements (three are those of functionals that match molecular beams, one of them RPBE), the mean absolute error was 0.41 eV (46% of the mean size) in rev-vdW-DF2, 0.50 (55%) in r²SCAN+rVV10, 0.35 (39%) in optB88-vdW and 0.16 (18%) in RPBE. On average rev-vdW-DF2 put the 7 from the gas 0.56 eV (77%) too low, the 5 splittings on the surface 0.29 eV (31%) too low and the 3 recombinations 0.28 eV (22%) too high. In rev-vdW-DF2, 29 differences between them of over 0.2 eV (0.87 on average) were 58% off, and 86% had the right sign. So rev-vdW-DF2 missed our pass mark (0.2 eV and 25%, with differences under 50% off and 85% right in sign). RPBE met it. Trends between faces are barely tested. No measured case had a halogen, a precursor or a large ligand, or was on Mo or a silicide.", "In all 26 whole reactions that were checked against tabulated enthalpies (of metal halides, carbonyls and RuO₄), all four methods put the way from the gaseous precursor to the film too far uphill, by a mean 1.6 to 1.9 eV a molecule (47% to 57% of the mean size). Their spread doesn't show this error, and how it's shared among the steps is unknown.", "A random 162 steps were searched again on PET-MAD alone, about three times as hard and from another seed. In rev-vdW-DF2 its top was over 0.1 eV lower (about 14% of a typical barrier) in 24, and that much higher in 11. Only 10 of the lower ones were converged saddles that lead to the products, and those were at most 0.5 eV lower.", "As a test of the program alone, VASP made r²SCAN+rVV10 single points on the same structures for 1099 steps of smaller fragments without spin. Its barriers differed from our DFT code's by a mean 0.004 eV (0.6% of their mean size), and by at most 0.03."], "outcome": "The top is a saddle that was converged on DFT's forces, with a negative curvature along its mode. DFT relaxations from its two sides gave the structures before and after it. Those could stop at 0.05 eV/Å, so either may be a shelf and no true minimum.", "top_above_the_reactants_eV": {"rev-vdW-DF2": 0.69, "r²SCAN+rVV10": 0.76, "optB88-vdW": 0.68, "RPBE": 0.69, "range": "0.08 eV, 11% of their mean size (0.08 eV without RPBE)"}, "reaction_energy_eV": {"rev-vdW-DF2": 0.69, "r²SCAN+rVV10": 0.78, "optB88-vdW": 0.67, "RPBE": 0.69, "range": "0.11 eV, 16% of their mean size (0.11 eV without RPBE)", "signs": "agree"}, "rates": {"about": "By transition-state theory, at kT/h over the highest in free energy of the top and the two sides, with no tunnelling, diffusion or count of equivalent paths. Where two fragments meet, a constant is per site, and is to be multiplied by both coverages. The adsorbate's atoms vibrate harmonically on a rigid slab, with imaginary modes and those under 50 cm⁻¹ raised to that, which understates the entropy of what is loosely bound.", "°C": [200, 300, 400], "forward": {"rev-vdW-DF2_zero_point_change_to_the_top_eV": 0.0, "rev-vdW-DF2_prefactor_over_the_top_at_300_°C_per_s": "1.4e+12", "log10_rate_constant_per_s": {"rev-vdW-DF2": [4.8, 6.1, 7.0], "r²SCAN+rVV10": [4.1, 5.5, 6.5], "optB88-vdW": [4.9, 6.2, 7.1], "RPBE": [4.8, 6.1, 7.0], "range": [0.8, 0.7, 0.6], "range_without_RPBE": [0.8, 0.7, 0.6]}}, "backward": {"rev-vdW-DF2_zero_point_change_to_the_top_eV": -0.01, "rev-vdW-DF2_prefactor_over_the_top_at_300_°C_per_s": "1.8e+12", "log10_rate_constant_per_s": {"rev-vdW-DF2": [12.3, 12.3, 12.3], "r²SCAN+rVV10": [12.6, 12.5, 12.5], "optB88-vdW": [12.1, 12.2, 12.2], "RPBE": [12.3, 12.3, 12.3], "range": [0.5, 0.3, 0.3], "range_without_RPBE": [0.5, 0.3, 0.3]}}}, "in_rev-vdW-DF2": {"apart": {"TiI*": "Ti to 4 Si and 1 Ti; I to 1 Ti", "Ti*": "Ti to 4 Si and 1 Ti", "I*": "I to 1 Ti"}, "along_the_path": {"before": {"eV_against_the_top_on_the_structures_mesh": -0.26, "parting_Ti1–I2_Å": 2.89, "bonded": "Ti to 4 Si and 1 Ti; I to 2 Ti"}, "top": {"eV_against_the_top_on_the_structures_mesh": 0.0, "parting_Ti1–I2_Å": 3.93, "bonded": "Ti to 4 Si and 1 Ti; I to 1 Ti"}, "after": {"eV_against_the_top_on_the_structures_mesh": -0.03, "parting_Ti1–I2_Å": 4.68, "bonded": "Ti to 4 Si and 1 Ti; I to 1 Ti"}}, "at_the_top": {"bonds_to_the_slab_Å": {"Ti1–Si(s)": [2.4, 2.43, 2.53, 3.04], "Ti1–Ti(s)": [2.74], "I2–Ti(s)": [2.69]}, "bader_charge_e": 0.4, "bader_charges_e": {"Ti1": 0.95, "I2": -0.55}, "work_function_eV": {"clean": 4.38, "with_it": 4.46}, "d_band_centre_of_the_bonded_atoms_when_clean_eV": 1.09, "largest_move_of_a_slab_atom_Å": 0.34, "wavenumbers_cm-1": "21i 24 114 152 198 248", "structure_Å": "Ti1 0.00 0.00 1.11; I2 -2.70 2.39 2.68; Ti(s) -2.07 -0.09 -0.67; Si(s) 0.47 -1.36 -0.80; Si(s) 2.22 0.65 0.08; Si(s) -1.50 -2.48 0.20; Si(s) -0.66 1.94 -0.18; Ti(s) -3.07 2.93 0.07"}}, "run_times": ["a search for a fragment's poses with the learned potential PET-MAD (74 atoms): 128 s on 16 vCPUs (AMD EPYC).", "a search for a step's saddles with the learned potential PET-MAD (74 atoms): 1,104 s on 16 vCPUs (AMD EPYC).", "rev-vdW-DF2 search for a saddle and its ends in our DFT code, with the learned potential PET-MAD choosing the steps, 2 runs (74 atoms): 294 to 543 s each on 16 vCPUs (Intel Xeon).", "rev-vdW-DF2 relaxation of a slab in our DFT code (72 atoms): 31 s on 16 vCPUs (AMD EPYC).", "rev-vdW-DF2 single point on a slab in our DFT code, with a search for lower electronic states, 3 runs (72 to 74 atoms): 17 to 240 s each on 16 vCPUs (AMD EPYC, Intel Xeon).", "r²SCAN+rVV10 single point on a slab in our DFT code, with a search for lower electronic states, 2 runs (72 to 74 atoms): 97 to 163 s each on 16 vCPUs (AMD EPYC, Intel Xeon).", "optB88-vdW single point on a slab in our DFT code, with a search for lower electronic states, 2 runs (72 to 74 atoms): 41 to 73 s each on 16 vCPUs (AMD EPYC, Intel Xeon).", "RPBE single point on a slab in our DFT code, with a search for lower electronic states, 2 runs (72 to 74 atoms): 38 to 74 s each on 16 vCPUs (Intel Xeon).", "searches for saddles and their ends with a learned potential, and not DFT (74 atoms): 26 s on one shared H100.", "rev-vdW-DF2 force constants of an adsorbate by finite differences in our DFT code (74 atoms): 126 s on 16 vCPUs (Intel Xeon)."]}